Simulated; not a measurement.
{"formula": "Y2VO4(PO4)", "space_group": "I-4m2", "property": "effective masses", "method": {"name": "r²SCAN without spin–orbit coupling or phonons, as the bare bands' conductivity masses, averaged over each edge's carriers at 300 K", "program": "The DFT code and BoltzTraP2 26.3.1", "known_error": "We have no test on bands as narrow as its holes', whose masses depend strongly on the functional, and whose real carriers often hop as small polarons, while in our tests the electrons' masses of 12 semiconductors were 8% off HSE06's."}, "notes": ["A carrier's mass is the harmonic mean over directions.", "The distance to the next band is the least at one k-point, among the states within 0.1 eV of the edge.", "The remaining notes are on the crystal's structure and ground state.", "In our tests on thirteen oxides of pentavalent V, the gap in r²SCAN was from 13% narrower than the measured one to 30% wider, and more often wider."], "values": {"electron_mass_mₑ": 2.1, "electron_masses_by_direction_mₑ": {"in the ab plane": 2.0, "along c": 2.2}, "electron_density_of_states_mass_mₑ": 1.9, "effective_density_of_conduction_states_at_300_K_per_cm3": 6.8e+19, "conduction_bottom_at": "Γ", "distance_to_the_next_conduction_band_eV": 0.31, "hole_mass_mₑ": 5.0, "hole_masses_by_direction_mₑ": {"in the ab plane": 4.1, "along c": 9.1}, "hole_density_of_states_mass_mₑ": 5.7, "effective_density_of_valence_states_at_300_K_per_cm3": 3.4e+20, "valence_top_at": "Γ", "distance_to_the_next_valence_band_eV": 0.11}, "structure": {"cell": {"a": 7.03, "c": 6.154}, "sites": [["Y", "2a", 0, 0, 0], ["Y", "2c", 0, 0.5, 0.25], ["V", "2b", 0, 0, 0.5], ["P", "2d", 0, 0.5, 0.75], ["O", "8i", 0.1846, 0, 0.6786], ["O", "8i", 0.3275, 0, 0.0938]], "relaxed_in": "r²SCAN", "starting_structure": "a calculated one, made by putting other elements into a structure from the Materials Project or the Crystallography Open Database and relaxing it with the learned potential PET-OMat"}, "ground_state": {"method": "r²SCAN", "program": "dft", "energy_above_hull_meV_per_atom": 6, "magnetic_order": "none"}, "run_times": {"this_property": ["r²SCAN single point with band energies, 2 runs (12 atoms, 4×4×4 k-mesh): 12 s (bands at 40 k-points) and 14 s (bands at 35 k-points) on 4 vCPUs (AMD EPYC).", "r²SCAN single point with band energies, 3 runs (12 atoms, 4×4×4 k-mesh): from 9 s (bands at 172 k-points) to 18 s (bands at 320 k-points) on 16 vCPUs (AMD EPYC), summing to 38 s.", "BoltzTraP2, band interpolation and Boltzmann transport (12 atoms, 5 bands, 223 irreducible k-points): 8 s on 4 vCPUs (AMD EPYC).", "Together these used 12 vCPU-minutes."]}}